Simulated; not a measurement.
{"material": "amorphous SiO₂/largely crystalline HfO₂ with an oxide layer of 75% Ca and 25% Zr", "family": "dipole layers between amorphous silica and largely crystalline hafnia", "design": {"dopant": "Ca", "codopant": "Zr", "share": 25}, "added_cations_1e14_per_cm2": {"Ca": 5.44, "Zr": 1.81}, "method": "Learned potentials made this structure. NEP89 quenched the two films, and PET-MAD relaxed them, and then, with every mass set to 25 u, melted the middle of the stack at 5000 K, held it at 3200 K for 4.5 ps, cooled it to 1400 K in 9 ps and then to 100 K, and relaxed it. r²SCAN at 500 eV (PAW, Γ point, dipole correction) then relaxed it for up to 12 steps, towards 0.12 eV/Å. Atoms tagged 0 stayed where the potentials put them, and those tagged 2 moved as one body. The undoped stacks' and crystalline oxides' values were calculated beforehand in the DFT code, with the same PAW files. A threshold shift is the vacuum step of a blank, which is the same stack with a layer of HfO₂, less this stack's.", "check_against_measurements": "This method missed its check: for six elements, differences between mean shifts were 0.32 V off, where 0.25 was allowed and predicting no change gives 0.44. That supports a large change's direction, and not its size. The other quantities are unchecked. No measured shift was compared for Ca. No measured shift was compared for Zr.", "limits": "There is no silicon channel, gate metal or fixed charge, and the layer was put at the interface by hand. The potentials have no explicit long-range electrostatics. PET-MAD's energies favour large dipoles more than r²SCAN's do, so it probably exaggerates differences between layers. The slab's free faces can set its gap. The melt's height is fixed by an assumed volume for each oxide, which the added thickness mostly repeats.", "note": "This is one small glass. Its step scatters from glass to glass by 0.6 to 1.2 V, depending on the layer, so only the mean of many is a prediction. A state's shares are as the DFT code divides it among the atoms, and another division would give other shares.", "zero_of_the_shifts": "The blank only adds HfO₂ to HfO₂, which should shift nothing, yet its vacuum step lies 0.26 ± 0.05 V from that of the stack with no layer, for an unknown cause. So the zero of these shifts is unsure by about that much, and those from the blank were mostly more negative than the measured ones.", "threshold_shift_of_all_cells_V": {"mean": -0.646, "standard_error": 0.07, "cells": 127, "mean_from_the_stack_with_no_layer": -0.382}, "r2SCAN": {"vacuum_step_hafnia_less_silica_eV": -0.858, "slab_gap_eV": 4.33, "highest_filled_state_shares": {"O": 0.95, "Si": 0.0, "Hf": 0.05, "Ca": 0.0, "Zr": 0.0}, "lowest_empty_state_shares": {"O": 0.49, "Si": 0.02, "Hf": 0.37, "Ca": 0.12, "Zr": 0.01}, "threshold_shift_V": -0.996, "largest_force_left_eV_per_angstrom": 1.324, "dopants": {"Ca": {"effective_coordination_number": 4.88, "oxygen_bond_angstrom": 2.328, "share_of_its_oxygens_on_Si": 0.73, "share_of_its_oxygens_on_Hf": 0.32}, "Zr": {"effective_coordination_number": 5.11, "oxygen_bond_angstrom": 2.05, "share_of_its_oxygens_on_Si": 0.44, "share_of_its_oxygens_on_Hf": 0.33}}, "Si_O_Si_bridges": 41, "oxygens_on_one_Si": 14, "O_O_bonds": 0}, "structure_from_the_learned_potentials": {"cell_angstrom": [10.5, 10.5, 29.0], "elements": "O O O O O O O O O O Si O O Si O Si O Si Si Si O O Si O Si Si O O O O O O O O O Si Si Si Si O O O O Si Si Si Si O O O O O O Si O Si Si Si O Si Si O O O Si O O O O O O O Hf O O Hf O O O Hf Hf O Hf O Hf Hf Hf Hf O Hf O O Hf O O O Hf Hf Hf O O O O O O O O O O O O Hf Hf O Hf Hf O O O Hf O O Hf O O O O O Hf O O O O O O Hf O O Hf O O O O Hf O Ca O O Ca O O Ca Zr O O O Zr O Ca O Ca Ca", "tags": "000000101001100110010111001110000001011111110011010100101011101010111111111211222211112211212122112222211112221211221211111121212122122122112222111111111111111111", "positions_angstrom": [[5.554, 1.892, 6.405], [6.562, 4.452, 5.897], [10.26, 9.547, 7.842], [0.335, 1.472, 8.961], [4.855, 10.169, 7.77], [3.696, 0.195, 5.429], [8.488, 5.562, 11.817], [0.95, 10.071, 5.516], [9.593, 7.328, 13.211], [6.982, 8.707, 7.87], [5.445, 3.518, 6.699], [6.784, 5.193, 14.605], [1.702, 0.942, 12.203], [2.313, 3.588, 6.333], [0.058, 5.784, 8.108], [3.401, 7.277, 9.708], [0.622, 4.848, 13.468], [0.138, 5.9, 6.494], [1.889, 1.726, 8.565], [5.319, 4.592, 14.176], [4.656, 7.613, 8.675], [1.922, 7.127, 9.128], [10.458, 1.864, 16.119], [8.006, 3.81, 9.877], [2.177, 0.62, 5.889], [10.296, 10.442, 9.171], [4.356, 0.46, 14.804], [1.525, 9.096, 13.039], [9.9, 3.302, 11.738], [8.821, 9.131, 5.812], [3.919, 3.954, 6.241], [5.776, 3.847, 8.289], [0.394, 7.495, 6.144], [2.238, 0.575, 7.497], [6.264, 9.827, 5.629], [4.948, 8.739, 11.441], [7.304, 8.705, 6.257], [2.753, 1.982, 11.473], [0.579, 6.287, 9.563], [10.238, 0.732, 14.977], [8.823, 10.451, 9.868], [6.236, 5.577, 10.265], [3.462, 8.502, 10.79], [0.768, 4.24, 12.007], [7.601, 5.665, 6.339], [6.919, 4.729, 9.093], [8.401, 9.946, 11.361], [4.882, 9.616, 12.755], [7.612, 5.646, 7.962], [3.727, 5.907, 10.526], [9.173, 5.46, 5.893], [5.372, 7.265, 12.038], [2.057, 3.175, 7.88], [10.387, 9.056, 6.3], [0.833, 9.794, 10.29], [5.102, 0.3, 6.285], [5.105, 5.79, 11.38], [5.566, 8.991, 8.635], [0.879, 5.125, 10.626], [0.912, 10.022, 11.904], [8.381, 3.938, 11.465], [7.103, 7.134, 5.802], [5.035, 4.717, 12.563], [1.957, 2.213, 5.467], [9.074, 7.106, 11.722], [1.336, 4.87, 5.983], [5.811, 9.365, 10.198], [8.051, 8.362, 11.416], [4.227, 1.836, 12.047], [10.022, 7.214, 10.377], [2.801, 1.68, 9.883], [7.316, 0.361, 12.105], [6.699, 0.504, 19.309], [0.841, 9.296, 19.309], [6.742, 2.212, 17.856], [1.428, 7.232, 22.039], [10.09, 1.35, 17.671], [10.5, 3.934, 18.633], [8.427, 5.866, 23.515], [10.178, 4.567, 23.143], [4.93, 1.983, 22.042], [4.93, 5.864, 23.511], [10.102, 5.639, 19.464], [8.114, 4.605, 19.161], [5.002, 3.399, 18.4], [8.675, 8.075, 17.843], [6.676, 9.816, 23.141], [6.68, 4.57, 23.142], [6.927, 1.164, 14.739], [4.715, 8.548, 18.108], [6.676, 8.343, 21.749], [3.08, 7.192, 17.927], [1.427, 1.981, 22.043], [1.424, 6.458, 19.955], [1.426, 8.672, 23.564], [8.426, 0.614, 23.518], [6.228, 6.493, 16.135], [10.22, 0.339, 19.449], [10.176, 9.818, 23.142], [3.179, 3.093, 21.757], [10.178, 3.093, 21.755], [8.425, 8.673, 23.561], [4.931, 3.423, 23.568], [5.989, 5.044, 17.547], [1.48, 1.474, 19.862], [4.829, 7.157, 19.837], [5.016, 4.636, 19.936], [4.924, 0.614, 23.514], [10.178, 8.343, 21.752], [3.178, 8.344, 21.752], [10.333, 6.851, 17.883], [8.427, 7.231, 22.036], [3.258, 5.818, 19.409], [10.01, 9.174, 16.94], [4.927, 7.232, 22.037], [3.179, 4.567, 23.144], [4.012, 1.787, 17.574], [1.428, 5.862, 23.512], [8.47, 7.024, 19.837], [6.609, 5.926, 19.438], [8.48, 1.778, 19.837], [9.313, 3.072, 16.064], [1.383, 8.398, 17.569], [3.244, 4.359, 18.026], [8.429, 3.424, 23.568], [5.003, 8.052, 16.095], [10.175, 5.814, 21.556], [6.609, 7.489, 18.072], [8.428, 1.981, 22.043], [4.965, 1.917, 19.913], [1.427, 3.421, 23.571], [3.17, 0.565, 21.557], [8.336, 9.783, 19.108], [3.178, 5.816, 21.557], [10.173, 0.565, 21.558], [3.303, 0.705, 19.31], [4.927, 8.672, 23.565], [6.675, 0.566, 21.557], [8.808, 3.013, 18.138], [4.963, 9.896, 19.672], [1.425, 0.613, 23.516], [6.679, 5.815, 21.554], [6.68, 3.094, 21.754], [3.176, 9.819, 23.142], [6.089, 10.163, 17.466], [2.12, 0.42, 14.68], [9.78, 10.239, 12.3], [2.15, 3.397, 11.905], [2.798, 4.025, 15.803], [1.822, 8.707, 15.658], [1.489, 2.295, 15.916], [10.191, 8.907, 14.65], [5.618, 0.987, 13.16], [4.352, 5.706, 14.943], [8.15, 7.14, 16.042], [4.916, 3.146, 14.808], [5.574, 1.126, 16.2], [7.456, 3.193, 12.518], [8.802, 1.694, 13.504], [3.028, 9.776, 17.926], [3.531, 7.974, 14.36], [9.09, 5.447, 14.384]]}, "structure_after_r2SCAN": {"cell_angstrom": [10.5, 10.5, 29.0], "elements": "O O O O O O O O O O Si O O Si O Si O Si Si Si O O Si O Si Si O O O O O O O O O Si Si Si Si O O O O Si Si Si Si O O O O O O Si O Si Si Si O Si Si O O O Si O O O O O O O Hf O O Hf O O O Hf Hf O Hf O Hf Hf Hf Hf O Hf O O Hf O O O Hf Hf Hf O O O O O O O O O O O O Hf Hf O Hf Hf O O O Hf O O Hf O O O O O Hf O O O O O O Hf O O Hf O O O O Hf O Ca O O Ca O O Ca Zr O O O Zr O Ca O Ca Ca", "tags": "000000101001100110010111001110000001011111110011010100101011101010111111111211222211112211212122112222211112221211221211111121212122122122112222111111111111111111", "positions_angstrom": [[5.554, 1.892, 6.405], [6.562, 4.452, 5.897], [10.26, 9.547, 7.842], [0.335, 1.472, 8.961], [4.855, 10.169, 7.77], [3.696, 0.195, 5.429], [8.551, 5.63, 11.867], [0.95, 10.071, 5.516], [9.69, 7.522, 13.203], [6.982, 8.707, 7.87], [5.445, 3.518, 6.699], [6.981, 6.015, 14.46], [2.002, 0.811, 12.175], [2.313, 3.588, 6.333], [0.058, 5.784, 8.108], [3.436, 7.308, 9.734], [0.863, 5.119, 13.316], [0.138, 5.9, 6.494], [1.889, 1.726, 8.565], [5.484, 5.365, 14.268], [4.656, 7.613, 8.675], [1.998, 7.086, 9.093], [10.511, 2.61, 15.738], [8.148, 3.913, 9.786], [2.177, 0.62, 5.889], [10.296, 10.442, 9.171], [4.43, 1.29, 14.44], [1.599, 8.91, 12.868], [9.951, 3.45, 11.798], [8.821, 9.131, 5.812], [3.919, 3.954, 6.241], [5.776, 3.847, 8.289], [0.394, 7.495, 6.144], [2.238, 0.575, 7.497], [6.264, 9.827, 5.629], [4.97, 8.887, 11.404], [7.304, 8.705, 6.257], [2.89, 1.985, 11.434], [0.676, 6.235, 9.521], [10.343, 1.26, 14.817], [8.839, 10.48, 9.861], [6.27, 5.536, 10.3], [3.488, 8.581, 10.76], [0.906, 4.306, 11.957], [7.601, 5.665, 6.339], [6.919, 4.729, 9.093], [8.544, 9.94, 11.361], [4.845, 9.84, 12.663], [7.612, 5.646, 7.962], [3.773, 5.984, 10.63], [9.173, 5.46, 5.893], [5.518, 7.438, 11.926], [2.057, 3.175, 7.88], [10.387, 9.056, 6.3], [0.88, 9.792, 10.232], [5.102, 0.3, 6.285], [5.183, 5.925, 11.416], [5.566, 8.991, 8.635], [1.024, 5.021, 10.508], [1.069, 9.979, 11.839], [8.435, 4.046, 11.384], [7.103, 7.134, 5.802], [5.17, 4.968, 12.708], [1.957, 2.213, 5.467], [9.192, 7.167, 11.736], [1.336, 4.87, 5.983], [5.834, 9.472, 10.156], [8.171, 8.374, 11.329], [4.431, 2.128, 11.769], [10.168, 7.134, 10.42], [2.825, 1.689, 9.853], [7.47, 0.312, 12.127], [6.766, 1.541, 18.919], [1.554, 10.492, 19.228], [6.858, 3.169, 17.398], [1.546, 8.263, 21.532], [10.19, 2.387, 17.338], [10.577, 5.031, 17.89], [8.545, 6.897, 23.007], [10.296, 5.598, 22.636], [5.048, 3.014, 21.535], [5.048, 6.894, 23.004], [10.19, 6.608, 18.943], [8.276, 5.568, 18.809], [5.068, 4.352, 17.802], [8.719, 9.194, 17.596], [6.794, 10.847, 22.634], [6.798, 5.601, 22.634], [6.957, 1.796, 14.405], [4.866, 9.54, 17.697], [6.794, 9.374, 21.242], [3.336, 8.088, 17.463], [1.545, 3.012, 21.536], [1.535, 7.592, 19.322], [1.544, 9.703, 23.057], [8.544, 1.645, 23.011], [6.458, 7.619, 15.736], [10.407, 1.176, 18.946], [10.294, 10.848, 22.635], [3.297, 4.124, 21.25], [10.296, 4.124, 21.248], [8.543, 9.704, 23.054], [5.049, 4.454, 23.061], [6.186, 6.062, 17.101], [1.555, 2.597, 19.379], [4.963, 8.109, 19.39], [5.137, 5.564, 19.392], [5.042, 1.645, 23.006], [10.296, 9.374, 21.244], [3.296, 9.375, 21.244], [10.325, 7.854, 17.374], [8.545, 8.262, 21.529], [3.409, 6.75, 18.938], [10.318, 10.433, 17.278], [5.045, 8.263, 21.53], [3.297, 5.598, 22.637], [4.064, 2.638, 17.185], [1.546, 6.893, 23.005], [8.592, 8.026, 19.348], [6.715, 6.847, 18.964], [8.626, 2.799, 19.372], [9.324, 3.757, 15.526], [1.572, 9.219, 17.551], [3.296, 5.299, 17.547], [8.547, 4.455, 23.061], [5.147, 9.058, 15.678], [10.293, 6.845, 21.049], [6.717, 8.462, 17.675], [8.546, 3.012, 21.536], [5.03, 2.91, 19.413], [1.545, 4.452, 23.064], [3.288, 1.596, 21.05], [8.406, 10.776, 18.948], [3.296, 6.847, 21.05], [10.291, 1.596, 21.051], [3.307, 1.616, 18.858], [5.045, 9.702, 23.058], [6.793, 1.596, 21.05], [8.867, 3.955, 17.724], [5.043, 10.882, 19.238], [1.543, 1.644, 23.009], [6.797, 6.846, 21.047], [6.798, 4.125, 21.247], [3.294, 10.85, 22.635], [6.321, 11.096, 17.111], [2.206, 0.993, 14.772], [9.942, 10.299, 12.26], [2.182, 3.309, 11.999], [2.672, 4.915, 15.405], [1.716, 9.336, 15.532], [1.541, 3.033, 15.519], [10.209, 9.225, 14.599], [5.765, 1.21, 12.874], [4.467, 6.553, 14.723], [8.258, 8.596, 15.669], [5.101, 4.128, 15.272], [5.626, 2.006, 15.849], [7.449, 3.178, 12.246], [8.882, 1.838, 13.248], [3.213, 10.707, 17.331], [3.386, 8.518, 14.195], [9.26, 5.564, 14.171]]}, "run_times": ["melt and quench of 2 cells with the learned potential PET-MAD, 64 runs (162 atoms): 1,955 to 5,903 s each on 4 vCPUs (AMD EPYC, Intel Xeon).", "r²SCAN relaxation, 127 runs (162 atoms): 81 to 926 s each on 16 vCPUs (AMD EPYC, Intel Xeon).", "HSE06 single point, 4 runs (162 atoms): 489 to 983 s each on 16 vCPUs (AMD EPYC, Intel Xeon)."]}